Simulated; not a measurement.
{"formula": "CeAm5N6", "space_group": "C2/m", "property": "magnetic ground state among collinear orders", "method": {"name": "r²SCAN", "program": "dft", "known_error": "On compounds of Ce, Yb and the actinides in our tests, it told rightly whether a magnet has a net moment or is an antiferromagnet in 29 of 41, and gave moments to 30 of 43 that have no magnetic order."}, "notes": ["The moments are spins alone, and a site's is that within a sphere whose radius is about 0.4 of its atom's shortest bond.", "A label such as Am1 counts that element's sites, in the structure's order.", "The values with spin–orbit coupling rest on a further run, with no atom moved and the spins started along c. All the others leave it out.", "The polarisation is averaged over about 0.1 eV.", "Nearly all the compounds of Am from which the hull is built are copies of like elements' compounds, so a missing competing phase is likelier than usual.", "r²SCAN leaves the 4f electron of trivalent Ce at the Fermi level, which can make an insulator a metal. A partly filled 4f shell has several states in r²SCAN, and a calculation can end in one that is up to 0.1 eV per atom above the lowest.", "A partly filled 5f shell has several states in r²SCAN, and a calculation can end in one that is up to 0.1 eV per atom above the lowest, with another gap and another ranking of the magnetic orders. In our tests, r²SCAN's volumes for metals with moments on americium ran from 4 to 15% too large. In our tests against measurement, r²SCAN bound trivalent americium too weakly, by about 0.8 eV for each Am atom, and tetravalent by 0.4. So it can make americium divalent where it really isn't.", "The moments on americium are the spins alone, without the orbital moment. In trivalent americium, the usual kind, the orbital moment cancels the spin, so americium may really have no moment.", "The fillings of the 5f orbitals in these states weren't compared, so some of the difference between them may not be a coupling of the spins.", "r²SCAN can give a metal moments that are too large, or that the real one lacks, and can choose the wrong order.", "The moment on Ce is the spin alone, without the orbital moment, which opposes the spin and is usually larger."], "caution": "Some of these results are doubtful; see the notes after them.", "structure": {"cell": {"a": 6.143, "b": 10.641, "c": 6.15, "beta": 109.39}, "sites": [["Ce", "2a", 0, 0, 0], ["Am", "2d", 0, 0.5, 0.5], ["Am", "4g", 0, 0.3334, 0], ["Am", "4h", 0, 0.1681, 0.5], ["N", "4i", 0.2465, 0, 0.749], ["N", "8j", 0.2476, 0.1661, 0.246]], "relaxed_in": "r²SCAN", "starting_structure": "a guess, made by putting other elements into another crystal's structure, with its cell estimated from like compounds, by learned potentials and a fit to DFT's volumes"}, "values": {"magnetic_order": "ferromagnetic", "kind_of_order_is_decided_in_this_method": true, "net_moment_μB_per_formula_unit": 31.0, "magnetisation_T": 1.91, "site_moments_μB": {"Ce": 0.43, "Am1": 5.66, "Am2": 5.63, "Am3": 5.64, "N1": -0.29, "N2": -0.3}, "spin_polarisation_at_fermi_level_percent": 100, "whole_band_gap_of_the_insulating_spin_eV": 1.2, "with_spin_orbit": {"sizes_of_spin_moments_μB": {"Ce": 0.47, "Am": 5.41, "N": 0.27}, "net_spin_moment_μB_per_formula_unit": 30.16}, "without_it_on_the_same_k_points": {"sizes_of_spin_moments_μB": {"Ce": 0.43, "Am": 5.64, "N": 0.3}, "net_spin_moment_μB_per_formula_unit": 31.0}, "list_of_orders": [{"order": "parallel spins", "energy_meV_per_magnetic_atom": 0}, {"order": "spins opposed in none of the Am1–Am3 pairs at 3.53 Å, none of the Am3–Am3 pairs at 3.53 Å, half of the Am2–Am3 pairs at 3.55 Å, half of the Am1–Am2 pairs at 5.02 Å and half of the Am2–Am3 pairs at 5.02 Å (0.2 μB on Ce)", "energy_meV_per_magnetic_atom": 98}, {"order": "spins opposed in none of the Am1–Am3 pairs at 3.53 Å, half of the Am3–Am3 pairs at 3.53 Å, 1/4 of the Am2–Am3 pairs at 3.55 Å, half of the Am1–Am2 pairs at 5.02 Å and half of the Am2–Am3 pairs at 5.02 Å (0.2 μB on Ce)", "energy_meV_per_magnetic_atom": 103}, {"order": "spins opposed in all of the Am1–Am3 pairs at 3.53 Å, half of the Am3–Am3 pairs at 3.53 Å, 1/4 of the Am2–Am3 pairs at 3.55 Å, all of the Am1–Am2 pairs at 5.02 Å and all of the Am2–Am3 pairs at 5.02 Å (no moment on Ce)", "energy_meV_per_magnetic_atom": 195}]}, "ground_state": {"method": "r²SCAN", "program": "dft", "energy_above_hull_meV_per_atom": 3}, "notes_on_the_results": {"notes": ["By their coarse meshes of k-points, the list's energies can be several meV off.", "The pairs of Am spins that N bridges at over 140° are Am–N–Am at 5.02 Å (179°).", "This is the lowest state found from 34 collinear starts. The list's distances and energies, per Am, are from rougher runs with fewer k-points, on the structure relaxed from parallel spins. With the two compared states relaxed and with the full k-points, the best other state lies 91 meV per Am higher. The list leaves out further states, from +133 up.", "It is a half-metal, with its gap in the minority spin. DFT can miss strong correlation in the 5f bands of americium, so the real states at the Fermi level may be quite different.", "Spin–orbit coupling takes the ground state's density of states at the Fermi level from 0.70 to 1.18 per eV per atom. So large a change may come from a sharp peak, and is then unreliable."]}}